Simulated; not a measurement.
{"formula": "LaIn3", "space_group": "P6_3/mmc", "property": "orbital make-up of the electronic states", "method": {"name": "r²SCAN, with Löwdin's projections of the states", "program": "our DFT code", "known_error": "In our tests on 61 crystals, our DFT code and VASP agreed within 0.05 eV on a centre and 1 point on a share nine times in ten, but another choice of orbitals often changes a share by 10 to 60% of itself, and typically moves a centre by 0.1 eV, or by 0.3 for an early metal's d and 0.7 for a metal's p."}, "notes": ["Our DFT code projects the states on free atoms' orbitals, made orthogonal by Löwdin's method, and our own script averages over energy, so counts and shares are approximate.", "A shell's centre is the mean energy of the middle 80% of its filled states, over all its element's atoms, and its marks are the means around their 10% and 90% points. Its count includes its share of the bonds, so a formally empty shell has one too.", "Energies are from the Fermi level, and states are counted down to −12 eV, or −17 for La 5d, In 5s and In 5p. A shell may have gaps between its marks, so its centre is a mean and needn't be a level. Weight in a distant band can pull a mark far out, and the centre too.", "Densities of states are of both spins, and are converged to about 5%, except beside narrow peaks and in dips. Those at the Fermi level are averaged over about 0.1 eV, so beside a steep edge they take in its tail.", "The rest of the states lies in shells that aren't named, such as most elements' outer s, or in no orbital, as between the atoms. Most metals' empty p shells aren't projected on, so their neighbours' counts and shares take in part of that weight.", "The d shell of La is wide enough to take in part of the neighbours' states, so its weight in the filled states and at the Fermi level can be too high.", "The f shell of La is empty in the free atom, so its count is mixed in from other states, and its weight in the filled states and at the Fermi level depends much on the projection.", "These states are calculated without spin–orbit coupling, which would split In 5p."], "structure": {"cell": {"a": 6.848, "c": 10.628}, "sites": [["La", "2a", 0, 0, 0], ["La", "2c", "1/3", "2/3", 0.25], ["In", "6g", 0.5, 0, 0], ["In", "6h", 0.8192, 0.6384, 0.25]], "relaxed_in": "r²SCAN", "starting_structure": "a calculated one from the Alexandria database"}, "values": {"filled_shells": {"La 5d": {"electrons_per_atom": 2.4, "centre_eV": -2.1, "lower_mark_eV": -5.6, "upper_mark_eV": -0.5}, "La 4f": {"electrons_per_atom": 0.1, "centre_eV": -1.19, "lower_mark_eV": -3.8, "upper_mark_eV": -0.1}, "In 5s": {"electrons_per_atom": 1.1, "centre_eV": -5.19, "lower_mark_eV": -7.9, "upper_mark_eV": -2.2}, "In 5p": {"electrons_per_atom": 1.8, "centre_eV": -2.59, "lower_mark_eV": -6.7, "upper_mark_eV": -0.6}}, "states_at_the_fermi_level_per_eV_per_atom": 0.35, "mean_states_per_eV_per_atom_in_ranges_from_the_fermi_level": {"−1.5 to 0 eV": 0.61, "−0.3 to 0 eV": 0.39, "0 to 0.3 eV": 0.33, "0 to 1.5 eV": 0.58}, "shares_at_the_fermi_level_percent": {"In 5p": 46, "La 5d": 28, "In 5s": 15, "La 4f": 8, "the rest": 4}, "states_at_the_fermi_level_per_eV_per_atom_of_its_element": {"La 5d": 0.39, "La 4f": 0.11, "In 5s": 0.071, "In 5p": 0.22}}, "ground_state": {"method": "r²SCAN", "program": "our DFT code", "energy_above_hull_meV_per_atom": 0, "magnetic_order": "none"}, "notes_on_the_results": {"notes": ["Within 1.5 eV of the Fermi level the density of states, per eV and atom and averaged over about 0.1 eV, is highest (0.95) at the upper end of that range. Within 1.5 eV of the Fermi level it is lowest (0.32) at +0.10 eV."]}, "run_times": {"this_property": ["Our DFT code, r²SCAN single point with density of states (16 atoms, 144 k-points, 847-point k-mesh for the density of states): 21 s on 16 vCPUs (AMD EPYC)."]}}